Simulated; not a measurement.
{"formula": "Sr2CeSnO6", "space_group": "P2_1/c", "property": "refractive index and optical absorption", "method": {"name": "r²SCAN by independent particles, moved to HSE06's gap, without excitons, local fields, phonons or spin–orbit coupling", "program": "dft", "known_error": "In our tests on 54 crystals with direct gaps over 1.2 eV, it missed the refractive index measured below the gap by 3% on average, while Abbe numbers were about a quarter too high, and absorption near the edge was often only half the measured."}, "notes": ["r²SCAN misplaces the f levels of Ce, so the transitions from or to them are unreliable.", "The onsets share the error of HSE06's gap. In our three tests on gaps that end in an empty f level, HSE06 without spin–orbit coupling lay 0 to 1.1 eV above the measured optical gap.", "Coordinates of k are in the reciprocal axes of the conventional cell.", "The remaining notes are on the crystal's structure and ground state.", "The gap in r²SCAN is typically 20 to 30% too narrow, by our tests."], "caution": "Some of these results are doubtful; see the notes after them.", "values": {"refractive_index_at_long_wavelengths": 1.95, "electronic_permittivity": 3.8, "refractive_index_at_589_nm": 1.99, "refractive_index_at_589_nm_by_polarisation": {"at 16° from c": 1.99, "along b": 1.99, "at 19° from a": 2.0}, "birefringence_at_long_wavelengths": 0.013, "birefringence_at_589_nm": 0.014, "abbe_number": 32, "onset_of_direct_absorption_at_1_per_μm_eV": 4.63, "onset_above_band_gap_eV": 0.34, "onset_of_direct_absorption_at_10_per_μm_eV": 4.7, "direct_absorption_at_589_nm_per_μm": 0, "efficiency_of_an_ideal_solar_cell_0.5_μm_thick_by_direct_absorption_percent": 0.0}, "structure": {"cell": {"a": 5.875, "b": 5.969, "c": 10.192, "beta": 124.92}, "sites": [["Sr", "4e", 0.2609, 0.0404, 0.7507], ["Ce", "2a", 0, 0, 0], ["Sn", "2d", 0.5, 0, 0.5], ["O", "4e", 0.1737, 0.0275, 0.2601], ["O", "4e", 0.2634, 0.7005, 0.0451], ["O", "4e", 0.3493, 0.2177, 0.0467]], "relaxed_in": "r²SCAN", "starting_structure": "a calculated one from the Alexandria database"}, "ground_state": {"method": "r²SCAN", "program": "dft", "energy_above_hull_meV_per_atom": 6, "magnetic_order": "none"}, "notes_on_the_results": {"notes": ["Every transition is moved up by 1.68 eV, which makes the least direct gap 4.28 eV, as in HSE06. That is also its band gap.", "The transition across r²SCAN's least direct gap, at the zone-boundary point k = (0.5, 0, 0), is forbidden or nearly so: its Kane energy 2|p|²/m is under 0.01 eV. No transition at that point up to 3.0 eV higher has a mean Kane energy of 1 eV.", "Direct absorption that is under 1 per μm, but can still matter in a thick piece, begins at the least direct gap of 4.28 eV.", "The polarisations' onsets lie close together: their spread, from where one reaches 1 per μm to where all do, is 0.02 eV.", "Up to 11 eV, the mean ε₂, smoothed by 0.1 eV, has peaks of 3.5 at 6.0 eV and 4.8 at 9.8 eV.", "Spin–orbit coupling, which is left out, narrows the least direct gap by 0.11 eV, and may move the onsets by as much.", "The remaining notes are on the crystal's structure and ground state.", "Learned potentials relaxed some other structures of this formula and put them higher, and DFT didn't calculate them, so one may still be lower."]}, "run_times": {"this_property": ["HSE06 single point with band energies (20 atoms, 36 k-points, bands at 6 k-points): 3.1 min on 16 vCPUs (Intel Xeon).", "r²SCAN single point with independent-particle optics (20 atoms, 60 k-points, 188 bands, k·p interpolation between the k-points): 2.8 min on 4 vCPUs (Intel Xeon).", "r²SCAN single point with independent-particle optics (20 atoms, 60 k-points, 1 k-point for the optics, 77 empty bands): 61 s on 4 vCPUs (Intel Xeon).", "Together these used 64 vCPU-minutes."]}}